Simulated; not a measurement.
{"formula": "Ti3SiC2", "space_group": "P6_3/mmc", "property": "relaxed structure and ground state", "method": {"name": "r²SCAN+D3", "program": "dft", "in_general": "The crystal is relaxed with density functional theory in a plane-wave PAW code, using r²SCAN+D3, with spin. That is r²SCAN, a meta-GGA functional, with the D3(BJ) correction for dispersion forces. DFT starts from a learned potential's guess (PET-MAD or PET-OMat) where that lies near the starting structure, and from the starting structure too where the guess goes far. A few collinear magnetic orders are tried wherever a moment survives, and the relaxation keeps the starting symmetry unless such an order lowers it. All this is at 0 K, for perfectly ordered crystals, without zero-point energy, spin–orbit coupling or a Hubbard U. D3 adds an attraction between pairs of atoms, whose strength goes by their elements and their numbers of neighbours. It is used with Becke–Johnson damping and without its three-body term. D4 has one, but its pair terms differ too, since they depend on charges and have other fitted numbers. In the binding between layers, chains or molecules, that difference outweighed the triples in about half of 38 crystals that we compared. For some elements the pairs' strength can change abruptly with the number of neighbours, which put steps of up to 75 meV per atom in the energies of their measured crystals as we scaled the cells. Such steps turned up with Cr, Mn, Fe, Co, Ni, Ge, Mo, Tc, Ru, Pd, In, Sn, W, Re, Tl and Pb, though seldom with some of them."}, "values": {"volume_Å3_per_atom": 11.82, "density_g_per_cm3": 4.58, "formation_energy_eV_per_atom": -0.955, "band_gap_eV": 0.0, "magnetic_order": "none"}, "structure": {"cell": {"a": 3.051, "c": 17.593}, "sites": [["Ti", "2a", 0, 0, 0], ["Ti", "4f", "1/3", "2/3", 0.1353], ["Si", "2b", 0, 0, 0.25], ["C", "4f", "1/3", "2/3", 0.5725]], "relaxed_in": "r²SCAN+D3", "starting_structure": "a measured one from the Crystallography Open Database", "before_relaxation": {"space_group": "P6_3/mmc", "cell": {"a": 3.058, "c": 17.623}, "sites": [["Ti", "2a", 0, 0, 0], ["Ti", "4f", "1/3", "2/3", 0.1355], ["Si", "2b", 0, 0, 0.25], ["C", "4f", "1/3", "2/3", 0.5722]]}}, "measured": ["Measured at an unlisted temperature: a = 3.058 Å and c = 17.623 Å (Kisi et al., Journal of Physics and Chemistry of Solids, 1998; COD 9009647). The relaxed volume is 0.6% smaller. In the measured cell, the relaxed fractional coordinates put every atom within 0.01 Å of its measured place."], "notes_on_the_results": {"notes": ["Relaxed Ti₃SiC₂: space group P6_3/mmc, 12 atoms in the primitive cell, 11.82 Å³ per atom, 4.58 g/cm³", "Neighbours: Ti1 has 6 C at 2.18 Å and 12 Ti (6 at 2.96 and 6 at 3.05 Å) [TiC₆ octahedron]. Ti2 has 3 C at 2.08 Å, 3 Si at 2.68 Å and 9 Ti (3 at 2.96 and 6 at 3.05 Å). Si has 6 Ti at 2.68 Å. C has 6 Ti (3 at 2.08 and 3 at 2.18 Å) [CTi₆ octahedron, angles 88 to 94°]. The shortest Si–Si distance is 3.05 Å.", "Formation energy: −0.955 eV per atom, from ω-Ti (space group P6/mmm; r²SCAN+D3 puts this form 22 meV per atom lower than hcp Ti), Si (space group Fd-3m) and graphite (space group P6_3/mmc).", "Magnetism: no moments. No lower state came from starting with parallel spins.", "Band gap (r²SCAN+D3): none, so it is a metal. The density of states at the Fermi level, averaged over about 0.1 eV, is 0.35 per eV per atom."]}, "run_times": {"this_calculation": ["r²SCAN+D3 single point, 5 runs (12 atoms): from 5 s (288 k-points, light settings) to 26 s (288 k-points, spin-polarised, light settings) on 4 vCPUs (AMD EPYC), summing to 67 s.", "r²SCAN+D3 relaxation (12 atoms, 432 k-points, 6 steps): 9 s on 16 vCPUs (AMD EPYC).", "r²SCAN+D3 single point with band energies (12 atoms, 507 k-points, bands at 153 k-points): 8 s on 16 vCPUs (Intel Xeon).", "s-dftd3, D3 dispersion energies at several volumes (12 atoms): 1 s on 4 vCPUs (Intel Xeon).", "Together these used 9.1 vCPU-minutes."]}}